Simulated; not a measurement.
{"formula": "MgPtAs", "space_group": "F-43m", "property": "orbital make-up of the electronic states", "method": {"name": "r²SCAN, with Löwdin's projections of the states", "program": "our DFT code", "known_error": "In our tests on 61 crystals, our DFT code and VASP agreed within 0.05 eV on a centre and 1 point on a share nine times in ten, but another choice of orbitals often changes a share by 10 to 60% of itself, and typically moves a centre by 0.1 eV, or by 0.3 for an early metal's d and 0.7 for a metal's p."}, "notes": ["Our DFT code projects the states on free atoms' orbitals, made orthogonal by Löwdin's method, and our own script averages over energy, so counts and shares are approximate.", "A shell's centre is the mean energy of the middle 80% of its filled states, over all its element's atoms, and its marks are the means around their 10% and 90% points. Its count includes its share of the bonds, so a formally empty shell has one too.", "Energies are from the Fermi level, and states are counted down to −12 eV, or −17 for As 4s and As 4p. A shell may have gaps between its marks, so its centre is a mean and needn't be a level. Weight in a distant band can pull a mark far out, and the centre too.", "Densities of states are of both spins, and are converged to about 5%, except beside narrow peaks and in dips. Those at the Fermi level are averaged over about 0.1 eV, so beside a steep edge they take in its tail.", "The rest of the states lies in shells that aren't named, such as most elements' outer s, or in no orbital, as between the atoms. Most metals' empty p shells aren't projected on, so their neighbours' counts and shares take in part of that weight.", "These states are calculated without spin–orbit coupling, which would split Pt 5d."], "values": {"filled_shells": {"Pt 5d": {"electrons_per_atom": 9.2, "centre_eV": -3.41, "lower_mark_eV": -5.1, "upper_mark_eV": -1.5}, "As 4s": {"electrons_per_atom": 1.8, "centre_eV": -11.21, "lower_mark_eV": -12.2, "upper_mark_eV": -4.3}, "As 4p": {"electrons_per_atom": 3.9, "centre_eV": -3.72, "lower_mark_eV": -6.1, "upper_mark_eV": -0.5}}, "states_at_the_fermi_level_per_eV_per_atom": 0.42, "mean_states_per_eV_per_atom_in_ranges_from_the_fermi_level": {"−1.5 to 0 eV": 0.53, "−0.3 to 0 eV": 0.45, "0 to 0.3 eV": 0.36, "0 to 1.5 eV": 0.2}, "shares_at_the_fermi_level_percent": {"As 4p": 54, "Pt 5d": 29, "As 4s": 2, "the rest": 15}, "states_at_the_fermi_level_per_eV_per_atom_of_its_element": {"Pt 5d": 0.37, "As 4s": 0.02, "As 4p": 0.69}}, "structure": {"cell": {"a": 6.06}, "sites": [["Mg", "4a", 0, 0, 0], ["Pt", "4c", 0.25, 0.25, 0.25], ["As", "4b", 0.5, 0.5, 0.5]], "relaxed_in": "r²SCAN", "starting_structure": "a calculated one from the Alexandria database"}, "ground_state": {"method": "r²SCAN", "program": "our DFT code", "energy_above_hull_meV_per_atom": 95, "magnetic_order": "none"}, "notes_on_the_results": {"notes": ["Within 1.5 eV of the Fermi level the density of states, per eV and atom and averaged over about 0.1 eV, is highest (0.62) at −0.95 eV. Within 1.5 eV of the Fermi level it is lowest (0.090) at +1.45 eV."]}, "run_times": {"this_property": ["Our DFT code, r²SCAN single point with density of states (3 atoms, 10×10×10 k-mesh, 19×19×19 k-mesh for the density of states): 15 s on 4 vCPUs (Intel Xeon)."]}}